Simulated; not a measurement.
{"material": "Hf0.5Zr0.5O2 with Y on 12.5% of the cation sites and compensating vacancies on 3.12% of the O sites, as a (111) film at -2% biaxial strain", "wanted": "its permittivity, stiffness and piezoelectric constants", "series": ["Hf0.5Zr0.5O2 with 2n Y on cation sites and n anion vacancies, in a cell of 32 formula units, as a (111) film at -2% strain: the number n changes", "Hf0.5Zr0.5O2 with 4 X on cation sites and 2 anion vacancies, in a cell of 32 formula units, as a (111) film at -2% strain: the element X changes", "Hf0.5Zr0.5O2 with 4 Y on cation sites and 2 anion vacancies, in a cell of 32 formula units, as a (111) film: the strain changes", "Fluorite oxides with 4 Y on cation sites and 2 anion vacancies, in a cell of 32 formula units, as a (111) film at -2% strain: the host changes"], "method": "Plane-wave PAW DFT in our DFT code, at 0 K, in a neutral periodic cell of 32 formula units, Hf14Zr14Y4O62, with a smooth cutoff centred at 570 eV (510 in HSE06). Structures were searched with the learned potential PET-MAD, and relaxed on the forces of r²SCAN+rVV10. The cations are in one fixed quasi-random arrangement. Vacancies and guest anions are on the lowest sites that a search of each stress-free phase found. The search for the tetragonal phase leans against forms in which Hf and Zr lose their eighth bond, so such a form can lie lower. The film is a bulk cell with no surfaces, whose plane is held at this strain from the same composition's stress-free polar phase (positive is tensile). It can stretch and shear out of that plane. The other phases are clamped to that plane, each in the lowest of the orientations that fit it best. One that wasn't found may last in an orientation that fits less well. Values in r²SCAN, PBEsol and LDA are each relaxed again in that functional, on its own lattice. Gaps are between the last filled and the first empty level on four k-points that include Γ, after a search for lower electronic states, and HSE06's are on the r²SCAN+rVV10 structures. Optical permittivities and Born charges are by perturbation theory, on k-points that our DFT code refines. The ions' harmonic response, the stiffness and the Berry phases are by finite differences on the k-point (¼, ¼, ¼).", "definitions": "Permittivities are relative and at fixed strain, stiffnesses are at fixed field, and piezoelectric constants are the proper ones. All are those of one domain, with no part from moving walls, hopping defects or a change of phase. Axes 1, 2 and 3 are x, y and z, which lie along or near each cell's a, b and c. In the polar phase a is the long axis, and c points along the polarisation as counted from the fluorite structure. The tetragonal phase has a cell like the fluorite's, and its fourfold axis is that of its largest shift, which is usually a. d33f is along the normal of the film, with the plane across it clamped. A mean is a third of the trace. Stiffnesses are the slopes of the stress in the strained state, and C13 is that of σ3. The effective polar frequency is that at which one vibration with all the Born charges' strength would give the ions' part of the permittivity. The shifts are means along axis 3, for a field or a strain along it, and linearity is tested only there. Coordinations are Hoppe's effective ones.", "known_errors": ["Mean errors of r²SCAN+rVV10 against measurements at room temperature, with marks that were set beforehand: monoclinic and polar fluorites' static permittivity, 17% on 4 values (mark 25%); bulk yttria-stabilised zirconia's static permittivity, 21% on 4 values (mark 20%) and 44% on 1 change with doping, which misses; doped tetragonal and cubic films' static permittivity, 41% on 6 values (mark 25%), which misses; yttria-stabilised zirconia's optical permittivity, 9% on 1 value (mark 10%).", "For HfO2 and its alloys alone, the sizes were off by these amounts: static permittivity −31 to +145% (8 values).", "For ZrO2 and its alloys alone, the sizes were off by these amounts: static permittivity −11 to +27% (6 values); optical permittivity +9% (1 value).", "Laboratories differ by up to about half on these permittivities. Stiffnesses, piezoelectric constants, strained films and uncompensated vacancies weren't checked against measurements.", "Against denser k-meshes, in one or two doped cells, the semilocal permittivities, stiffnesses and e33 moved by 0.2% at most, and the shears' e by under 2%, but the one k-point splits tetragonal HfO2's two equal principal values by up to 6%.", "In 16 polar cells VASP, along our DFT code's patterns of shifts, differed on average by 2.9% in the ions' part of ε33, 3.7% in e33 and 0.6% in C33.", "In 3 doped hafnias, the standard deviation between two or three quasi-random arrangements was 0 to 2% in the monoclinic phase's mean static permittivity, 1 to 5% in the polar one's, 18 to 39% in the tetragonal one's and 7 to 43% in e33.", "In 5 doped zirconias, the standard deviation between two or three quasi-random arrangements was 0 to 1% in the monoclinic phase's mean static permittivity, 1 to 10% in the polar one's, 2 to 7% in the tetragonal one's and 3 to 32% in e33."], "doubts": ["Some of these results are doubtful; see the notes after them."], "phases": {"polar orthorhombic (Pca2₁)": {"mean_static_permittivity": {"r²SCAN+rVV10": 22.7, "r²SCAN": 23.3, "PBEsol": 24.2, "LDA": 23.5}, "static_permittivity_normal_to_the_film": {"r²SCAN+rVV10": 23.6, "r²SCAN": 24.2, "PBEsol": 25.0, "LDA": 24.1}, "static_permittivity_11_22_33": {"r²SCAN+rVV10": [19.6, 23.0, 25.6], "r²SCAN": [20.0, 23.8, 26.0], "PBEsol": [20.8, 24.8, 26.9], "LDA": [19.9, 23.7, 26.9]}, "mean_optical_permittivity": {"r²SCAN+rVV10": 4.73, "r²SCAN": 4.71, "PBEsol": 5.15, "LDA": 5.15}, "e33_C_per_m2": {"r²SCAN+rVV10": -1.08, "r²SCAN": -0.87, "PBEsol": -1.0, "LDA": -1.23}, "e31_C_per_m2": {"r²SCAN+rVV10": -0.18, "r²SCAN": -0.32, "PBEsol": -0.13, "LDA": 0.25}, "e32_C_per_m2": {"r²SCAN+rVV10": -1.14, "r²SCAN": -1.05, "PBEsol": -1.05, "LDA": -1.14}, "e15_C_per_m2": {"r²SCAN+rVV10": 0.17, "r²SCAN": 0.14, "PBEsol": 0.16, "LDA": 0.23}, "e24_C_per_m2": {"r²SCAN+rVV10": 0.72, "r²SCAN": 0.72, "PBEsol": 0.76, "LDA": 0.84}, "d33f_pm_per_V": {"r²SCAN+rVV10": -2.41, "r²SCAN": -2.57, "PBEsol": -2.35, "LDA": -1.98}, "C11_C22_C33_GPa": {"r²SCAN+rVV10": [380, 402, 403], "r²SCAN": [368, 399, 403], "PBEsol": [365, 387, 389], "LDA": [388, 409, 408]}, "C23_C13_C12_GPa": {"r²SCAN+rVV10": [145, 140, 165], "r²SCAN": [143, 132, 157], "PBEsol": [142, 136, 160], "LDA": [154, 153, 178]}, "C44_C55_C66_GPa": {"r²SCAN+rVV10": [77, 74, 103], "r²SCAN": [76, 70, 101], "PBEsol": [71, 69, 98], "LDA": [73, 74, 103]}, "gap_eV": {"r²SCAN+rVV10": 4.24, "r²SCAN": 4.28, "PBEsol": 3.79, "LDA": 3.78, "HSE06": 5.37}, "lattice_constants_A": {"r²SCAN+rVV10": [5.207, 5.054, 5.112], "r²SCAN": [5.222, 5.065, 5.125], "PBEsol": [5.198, 5.048, 5.105], "LDA": [5.15, 5.011, 5.065]}, "what_explains_them_in_r²SCAN+rVV10": {"angles_deg": [88.2, 88.4, 88.5], "volume_per_cation_site_A3": 33.59, "density_g_per_cm3": 7.915, "by_element": {"Y": {"coordination": 6.9, "bond_A": 2.279, "bader_charge_e": 2.24, "mean_born_charge_e": 3.95, "shift_against_O_pm_per_MV_per_cm": 0.91, "shift_against_O_pm_per_percent_of_strain": -1.16}, "Hf": {"coordination": 6.5, "bond_A": 2.112, "bader_charge_e": 2.72, "mean_born_charge_e": 5.16, "shift_against_O_pm_per_MV_per_cm": 0.93, "shift_against_O_pm_per_percent_of_strain": -0.87}, "Zr": {"coordination": 6.6, "bond_A": 2.134, "bader_charge_e": 2.68, "mean_born_charge_e": 5.27, "shift_against_O_pm_per_MV_per_cm": 0.91, "shift_against_O_pm_per_percent_of_strain": -0.76}, "O": {"coordination": 3.4, "bond_A": 2.135, "bader_charge_e": -1.36, "mean_born_charge_e": -2.61}}, "mean_stress_in_the_plane_GPa": -6.2, "anions'_mean_polar_shift_A": 0.232, "vacancies'_and_guest_anions'_sites": [{"what": "anion vacancy", "bonded_sites": ["Hf", "Y", "Zr"], "nearest_dopant_A": 2.0, "nearest_vacancy_A": 5.9}, {"what": "anion vacancy", "bonded_sites": ["Hf", "Hf", "Zr"], "nearest_dopant_A": 3.4, "nearest_vacancy_A": 5.9}], "effective_polar_frequency_per_cm": 301, "ions'_part_of_the_permittivity_33": {"linear": 20.9, "between fields of ±1 MV/cm": 21.0}, "with_the_ions_clamped": {"e33_C_per_m2": 0.5, "C33_GPa": 445}, "ions'_part_of_e33_C_per_m2": {"linear": -1.58, "between strains of ±0.5%": -1.58}}}, "tetragonal (P4₂/nmc)": {"orientation": "It has its fourfold axis at about 55° to the film's normal.", "mean_static_permittivity": {"r²SCAN+rVV10": 35.8, "r²SCAN": 88.0, "PBEsol": 33.6, "LDA": 30.1}, "static_permittivity_normal_to_the_film": {"r²SCAN+rVV10": 52.9, "r²SCAN": 204.5, "PBEsol": 42.1, "LDA": 34.8}, "static_permittivity's_principal_values": {"r²SCAN+rVV10": [23.2, 30.6, 53.7], "r²SCAN": [23.4, 31.9, 208.8], "PBEsol": [24.7, 32.6, 43.4], "LDA": [24.8, 30.1, 35.3]}, "mean_optical_permittivity": {"r²SCAN+rVV10": 4.79, "r²SCAN": 4.76, "PBEsol": 5.21, "LDA": 5.24}, "gap_eV": {"r²SCAN+rVV10": 4.54, "r²SCAN": 4.51, "PBEsol": 4.02, "LDA": 4.07, "HSE06": 5.68}, "lattice_constants_A": {"r²SCAN+rVV10": [5.115, 5.084, 5.128], "r²SCAN": [5.128, 5.101, 5.154], "PBEsol": [5.106, 5.079, 5.12], "LDA": [5.063, 5.031, 5.058]}, "share_of_Hf_and_Zr_with_eight_bonds_of_those_that_vacancies_allow": {"r²SCAN+rVV10": 0.86, "r²SCAN": 0.76, "PBEsol": 0.86, "LDA": 0.86}, "what_explains_them_in_r²SCAN+rVV10": {"angles_deg": [87.7, 89.2, 89.2], "volume_per_cation_site_A3": 33.3, "density_g_per_cm3": 7.984, "by_element": {"Y": {"coordination": 7.7, "bond_A": 2.314, "bader_charge_e": 2.26, "mean_born_charge_e": 3.97, "shift_against_O_pm_per_MV_per_cm": 1.46}, "Hf": {"coordination": 6.6, "bond_A": 2.132, "bader_charge_e": 2.73, "mean_born_charge_e": 5.23, "shift_against_O_pm_per_MV_per_cm": 2.78}, "Zr": {"coordination": 6.9, "bond_A": 2.154, "bader_charge_e": 2.69, "mean_born_charge_e": 5.34, "shift_against_O_pm_per_MV_per_cm": 1.36}, "O": {"coordination": 3.5, "bond_A": 2.161, "bader_charge_e": -1.37, "mean_born_charge_e": -2.64}}, "mean_stress_in_the_plane_GPa": -3.3, "anions'_mean_tetragonal_shift_along_a_b_c_A": [0.07, 0.05, 0.16], "vacancies'_and_guest_anions'_sites": [{"what": "anion vacancy", "bonded_sites": ["Hf", "Hf", "Zr", "Zr"], "nearest_dopant_A": 4.0, "nearest_vacancy_A": 5.7}, {"what": "anion vacancy", "bonded_sites": ["Hf", "Hf", "Zr", "Zr"], "nearest_dopant_A": 4.1, "nearest_vacancy_A": 5.7}], "effective_polar_frequency_per_cm": 230, "ions'_part_of_the_permittivity_33": {"linear": 25.6, "between fields of ±1 MV/cm": 48.5}}}, "monoclinic (P2₁/c)": {"not_found": "It relaxed to a structure nearer to the tetragonal phase. It ended 0.25 Å rms from the pure tetragonal phase, with 1 atom over 0.7 Å from its sites, and 14% of the way to the antipolar phase."}}, "changes": {"from": "Hf0.5Zr0.5O2 with Y on 12.5% of the cation sites and compensating vacancies on 3.12% of the O sites, as a (111) film at 0% biaxial strain", "the polar phase's static permittivity normal to the film": {"r²SCAN+rVV10": -0.3, "r²SCAN": 0.0, "PBEsol": -0.4, "LDA": -1.8, "methods_agree_on_the_sign": "too close to tell"}, "the polar phase's e33, in C/m²": {"r²SCAN+rVV10": -0.46, "r²SCAN": -0.42, "PBEsol": -0.49, "LDA": -0.58, "methods_agree_on_the_sign": "yes"}, "the polar phase's d33 with its plane clamped, in pm/V": {"r²SCAN+rVV10": -2.65, "r²SCAN": -2.38, "PBEsol": -2.87, "LDA": -4.86, "methods_agree_on_the_sign": "yes"}, "the tetragonal phase's static permittivity normal to the film, with its fourfold axis at about 55° to the film's normal": {"r²SCAN+rVV10": 27.1, "r²SCAN": 177.5, "PBEsol": 14.5, "LDA": 7.7, "methods_agree_on_the_sign": "yes", "note": "In at least one method the other case's tetragonal cell is far from its pure phase."}}, "r²SCAN+rVV10_structure_of_the_polar_phase": {"cell_A": [[10.412, 0.151, 0.175], [0.112, 10.105, 0.175], [0.112, 0.151, 10.222]], "fractional_positions": {"Y": "0.9853 0.9989 0.0019; 0.7615 0.4827 0.7301; 0.5027 0.4890 0.4939; 0.5135 0.2521 0.2482", "Hf": "0.9843 0.9900 0.5081; 0.0171 0.7586 0.2521; 0.9946 0.4967 0.4942; 0.0166 0.2588 0.7528; 0.7338 0.7556 0.5048; 0.7609 0.2503 0.4847; 0.4990 0.7669 0.7452; 0.5097 0.7510 0.2425; 0.4816 0.4944 0.0067; 0.5110 0.2645 0.7693; 0.2592 0.9875 0.2448; 0.2318 0.7590 0.9977; 0.2301 0.7543 0.5027; 0.2303 0.2651 0.0053", "Zr": "0.0154 0.7569 0.7579; 0.9814 0.4959 0.9987; 0.0203 0.2605 0.2526; 0.7637 0.9884 0.7536; 0.7593 0.9892 0.2641; 0.7415 0.7700 0.0182; 0.7657 0.4903 0.2508; 0.7348 0.2624 0.9991; 0.4816 0.9949 0.9959; 0.4822 0.9804 0.4754; 0.2595 0.9968 0.7455; 0.2678 0.4912 0.7475; 0.2651 0.4885 0.2518; 0.2389 0.2595 0.5039", "O": "0.8630 0.8567 0.8817; 0.8809 0.8484 0.6297; 0.8673 0.8579 0.3845; 0.8732 0.8544 0.1410; 0.9105 0.6023 0.8279; 0.8302 0.5896 0.5513; 0.9331 0.5922 0.3131; 0.8139 0.5945 0.0738; 0.8714 0.3494 0.8740; 0.8969 0.3516 0.6147; 0.8797 0.3636 0.3723; 0.8837 0.3591 0.1240; 0.9256 0.0941 0.8145; 0.8186 0.0865 0.5843; 0.9101 0.1084 0.3463; 0.8075 0.1049 0.1026; 0.6169 0.8599 0.8710; 0.6252 0.9031 0.6179; 0.6145 0.8659 0.3692; 0.6290 0.9022 0.1265; 0.6059 0.6403 0.6304; 0.6676 0.6387 0.3473; 0.5725 0.6594 0.0701; 0.6112 0.3996 0.8734; 0.6368 0.3321 0.6197; 0.6403 0.3733 0.3680; 0.6341 0.3981 0.1187; 0.6752 0.1493 0.8270; 0.6464 0.1154 0.3908; 0.5611 0.1621 0.0522; 0.3596 0.8622 0.8707; 0.3788 0.8528 0.6165; 0.3637 0.8444 0.3718; 0.3818 0.8519 0.1193; 0.4364 0.5996 0.8328; 0.3303 0.5996 0.5808; 0.4298 0.5846 0.3053; 0.3156 0.5947 0.0736; 0.3668 0.3614 0.8806; 0.3864 0.3478 0.6347; 0.3671 0.3543 0.3799; 0.3733 0.3569 0.1225; 0.4340 0.0865 0.8114; 0.3429 0.0969 0.5677; 0.4262 0.0665 0.3035; 0.3141 0.0893 0.0663; 0.1181 0.8901 0.8685; 0.1333 0.8922 0.6224; 0.1114 0.8949 0.3745; 0.1363 0.8858 0.1275; 0.1789 0.6519 0.8291; 0.0720 0.6539 0.5824; 0.1767 0.6535 0.3345; 0.0614 0.6641 0.0708; 0.1152 0.3934 0.8743; 0.1391 0.3945 0.6246; 0.1214 0.3890 0.3746; 0.1298 0.4022 0.1257; 0.1822 0.1590 0.8301; 0.0783 0.1481 0.5824; 0.1807 0.1523 0.3283; 0.0729 0.1665 0.0853"}}, "notes_on_the_results": {"doubts": ["In r²SCAN the tetragonal cell has distorted with the cell's own period, and only 76% of the Hf and Zr that could have eight bonds keep them. That can halve its permittivity.", "The tetragonal phase's ions don't respond linearly to fields of ±1 MV/cm in r²SCAN+rVV10, so its linear values may hold only for much smaller ones.", "The methods disagree widely on the tetragonal phase's mean static permittivity: from 30.1 to 88.0."]}, "run_times": ["one phase's search with PET-MAD, and its r²SCAN+rVV10 relaxations in our DFT code, 3 runs (94 atoms): 1,165 to 1,609 s each on 4 vCPUs (AMD EPYC).", "one phase's search with PET-MAD, and its r²SCAN+rVV10 relaxations in our DFT code, 3 runs (94 atoms): 1,844 to 3,219 s each on 8 vCPUs (AMD EPYC).", "one phase's r²SCAN+rVV10 relaxations in our DFT code as a clamped film, with starts and steps from PET-MAD, 3 runs (94 atoms): 239 to 766 s each on 8 vCPUs (Intel Xeon).", "r²SCAN+rVV10 relaxations and responses to fields and strains, for 2 phases, in our DFT code (94 atoms): 3,895 s on 16 vCPUs (Intel Xeon).", "the phases relaxed again in r²SCAN, in our DFT code, with steps from PET-MAD (94 atoms): 201 s on 8 vCPUs (Intel Xeon).", "r²SCAN relaxations and responses to fields and strains, for 2 phases, in our DFT code (94 atoms): 3,069 s on 16 vCPUs (Intel Xeon).", "the phases relaxed again in PBEsol, in our DFT code, with steps from PET-MAD (94 atoms): 166 s on 8 vCPUs (AMD EPYC).", "PBEsol relaxations and responses to fields and strains, for 2 phases, in our DFT code (94 atoms): 893 s on 16 vCPUs (AMD EPYC).", "the phases relaxed again in LDA, in our DFT code, with steps from PET-MAD (94 atoms): 311 s on 8 vCPUs (Intel Xeon).", "LDA relaxations and responses to fields and strains, for 2 phases, in our DFT code (94 atoms): 1,321 s on 16 vCPUs (Intel Xeon).", "HSE06 single points in our DFT code, with a search for lower electronic states (94 atoms): 21 s on one H100."]}